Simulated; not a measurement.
{"formula": "ScNbPt6", "space_group": "P4/mmm", "property": "optical response and colour of a metal", "method": {"name": "r²SCAN", "program": "dft", "known_error": "In our tests on 21 metals, its reflectance near 633 nm missed the measured one by 4 percentage points in the median, but by 19 to 28 in copper, TiN and AuAl₂, and in an earlier test by 38 in VN."}, "notes": ["The spectrum is that of independent particles, without local fields or spin–orbit coupling. The free electrons' damping isn't calculated, but taken as 0.1 eV. The transitions between bands are smeared by 0.1 eV, and their lifetimes, which would smooth peaks and dips, are left out.", "A reflectance is a flat surface's at normal incidence, and the colour is that of its mirror reflection in daylight. They and ε are means over polarisations. The film is free-standing and has that mean ε, and the sunlight is AM1.5G. The sphere is far smaller than the wavelength, and a value for a range is a mean over photon energy.", "The lowest plasmon is taken as the first energy at which ε₁ rises through zero with an ε₂ under 2, or under 5 if that zero is sharp. The strongest peak of energy loss can lie far higher. Over 8 eV ε₁ often grazes zero, so the plasmon can be many eV wide, and another zero could have counted. Its energy hasn't been tested against measurement."], "values": {"unscreened_plasma_energy_of_free_electrons_eV": 2.07, "least_unscreened_plasma_energy_over_polarisations_eV": 1.91, "polarisation_of_plasmon_and_onset": "across c", "lowest_plasmon_eV": 12.39, "interband_onset_eV": null, "reflectance_percent": {"450 nm": 62, "550 nm": 61, "633 nm": 60, "650 nm": 60}, "permittivity_at_633_nm": {"ε1": 24, "ε2": 40}, "interband_ε2": {"0.5 eV": 21, "0.75 eV": 27, "1 eV": 33, "1.25 eV": 30, "1.5 eV": 29, "2 eV": 41, "3 eV": 29, "5 eV": 7.8}, "colour_CIELAB": {"L*": 82, "a*": -1, "b*": 0, "C*": 1}, "sunlight_absorbed_by_an_opaque_piece_percent": 41, "daylight_through_a_10_nm_film_percent": 9, "width_of_hyperbolic_range_eV": 0.0, "absorption_of_a_small_sphere_in_water_um2_per_um3": {"400 to 700 nm": 6.7, "700 to 1350 nm": 2.3}, "mean_interband_ε2_from_800_to_2500_nm": 29}, "structure": {"cell": {"a": 3.974, "c": 7.97}, "sites": [["Sc", "1a", 0, 0, 0], ["Nb", "1b", 0, 0, 0.5], ["Pt", "1c", 0.5, 0.5, 0], ["Pt", "1d", 0.5, 0.5, 0.5], ["Pt", "4i", 0, 0.5, 0.2563]], "relaxed_in": "r²SCAN", "starting_structure": "a calculated one from the Alexandria database"}, "ground_state": {"method": "r²SCAN", "program": "dft", "energy_above_hull_meV_per_atom": 1, "magnetic_order": "none"}, "notes_on_the_results": {"notes": ["The free electrons' plasma energy is 2.07 eV (2.1 across c and 1.9 along c). The plasmon is given for light polarised across c, where the crystal conducts best. That polarisation's ε₁ first rises through zero at 0.25 eV, but with an ε₂ of 31 that is too damped to count as a plasmon. The lowest zero that is sharp, or has little loss, is the plasmon at 12.39 eV.", "Up to 8 eV, the mean ε₂ of the transitions between bands has a local peak of 40 at 2.2 eV. For light polarised across c, the ε₂ of the transitions between bands is already over 1 at 0.3 eV, the lowest energy that is looked at, so no onset is given. A clear window, in which it stays under 1 just above the plasmon, is looked for only where the plasmon lies under 5 eV.", "At 633 nm, depending on the polarisation, it reflects 61% across c and 58% along c, a contrast of 3 points.", "The absorption of a small sphere of it in water has no strong, clear peak between 0.5 and 5 eV, but rises to 63 μm² per μm³ by 5 eV. The sphere's plasmon needs ε₁ near −3.5 and a small ε₂.", "From 3.12 eV to 3.30 eV, ε₁ is negative for one polarisation and positive for another. But to count as hyperbolic it has to be larger in size than ε₂ in both, and no such range is 0.05 eV wide. Within that stretch it comes nearest at 3.24 eV, where ε is −3.5 + 28i across c and 1.1 + 29i along c."]}, "run_times": {"this_property": ["r²SCAN single point with independent-particle optics (8 atoms, 486 k-points, 146 bands, k·p interpolation between the k-points): 2.0 min on 4 vCPUs (AMD EPYC)."]}}